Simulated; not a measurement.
{"formula": "SrNi3Ir2", "space_group": "Cmcm", "property": "orbital make-up of the electronic states", "method": {"name": "r²SCAN, with Löwdin's projections of the states", "program": "our DFT code", "known_error": "In our tests on 61 crystals, our DFT code and VASP agreed within 0.05 eV on a centre and 1 point on a share nine times in ten, but another choice of orbitals often changes a share by 10 to 60% of itself, and typically moves a centre by 0.1 eV, or by 0.3 for an early metal's d and 0.7 for a metal's p."}, "notes": ["Our DFT code projects the states on free atoms' orbitals, made orthogonal by Löwdin's method, and our own script averages over energy, so counts and shares are approximate.", "A shell's centre is the mean energy of the middle 80% of its filled states, over all its element's atoms, and its marks are the means around their 10% and 90% points. Its count includes its share of the bonds, so a formally empty shell has one too.", "Energies are from the Fermi level, and states are counted down to −12 eV. A shell may have gaps between its marks, so its centre is a mean and needn't be a level. Weight in a distant band can pull a mark far out, and the centre too.", "Densities of states are of both spins, and are converged to about 5%, except beside narrow peaks and in dips. Those at the Fermi level are averaged over about 0.1 eV, so beside a steep edge they take in its tail.", "The rest of the states lies in shells that aren't named, such as most elements' outer s, or in no orbital, as between the atoms. Most metals' empty p shells aren't projected on, so their neighbours' counts and shares take in part of that weight.", "The empty d shell of Sr is projected on for the shares, and not for the counts.", "The d shell of Sr is wide enough to take in part of the neighbours' states, so its weight at the Fermi level can be too high.", "These states are calculated without spin–orbit coupling, which would split Ir 5d.", "The remaining notes are on the crystal's structure and ground state.", "r²SCAN can give a metal moments that are too large, or that the real one lacks, and can choose the wrong order."], "values": {"filled_shells": {"Ni 3d": {"electrons_per_atom": 8.8, "centre_eV": -1.91, "lower_mark_eV": -4.0, "upper_mark_eV": -0.6}, "Ir 5d": {"electrons_per_atom": 8.1, "centre_eV": -3.39, "lower_mark_eV": -5.5, "upper_mark_eV": -0.7}}, "states_at_the_fermi_level_per_eV_per_atom": 0.91, "mean_states_per_eV_per_atom_in_ranges_from_the_fermi_level": {"−1.5 to 0 eV": 1.6, "−0.3 to 0 eV": 0.92, "0 to 0.3 eV": 0.81, "0 to 1.5 eV": 0.69}, "shares_at_the_fermi_level_percent": {"Ni 3d": 48, "Ir 5d": 40, "Sr 4d": 3, "the rest": 9}, "states_at_the_fermi_level_per_eV_per_atom_of_its_element": {"Sr 4d": 0.16, "Ni 3d": 0.88, "Ir 5d": 1.08}}, "structure": {"cell": {"a": 9.818, "b": 8.073, "c": 5.1}, "sites": [["Sr", "4c", 0, 0.1811, 0.25], ["Ni", "4c", 0, 0.5765, 0.25], ["Ni", "8g", 0.1993, 0.7677, 0.25], ["Ir", "8e", 0.2927, 0, 0]], "relaxed_in": "r²SCAN", "starting_structure": "a calculated one from the Alexandria database"}, "ground_state": {"method": "r²SCAN", "program": "our DFT code", "energy_above_hull_meV_per_atom": 86, "magnetic_order": "ferromagnetic"}, "notes_on_the_results": {"notes": ["Within 1.5 eV of the Fermi level the density of states, per eV and atom and averaged over about 0.1 eV, is highest (2.05) at −1.20 eV. Within 1.5 eV of the Fermi level it is lowest (0.47) at the upper end of that range."]}, "run_times": {"this_property": ["Our DFT code, r²SCAN single point with density of states, 2 runs (12 atoms, 252 k-points, 1,573-point k-mesh for the density of states, spin-polarised): 54 to 55 s each on 16 vCPUs (AMD EPYC).", "Of these, the runs added for the analysis of the shells (methods run: r²SCAN) used 14 vCPU-minutes.", "Of these, the runs added for the analysis of the Fermi level (methods run: r²SCAN) used 15 vCPU-minutes.", "A calculation may also rest on runs that weren't added for it."]}}